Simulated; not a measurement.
{"material": "amorphous Si₈₈Zr₁₂ oxynitride with 78% N", "family": "silicate glasses and oxynitrides", "design": {"base": "Si", "second": "Zr", "second_percent": 12, "third": null, "third_percent": 0, "fourth": null, "fourth_percent": 0, "nitrogen": 78}, "nominal_atomic_percent": {"N": 46.02, "O": 12.98, "Si": 36.08, "Zr": 4.92}, "method": "One cell of this glass, which learned potentials quenched from the melt and DFT then relaxed. One cell's values scatter about the glass's. Springs kept the hot anions from pairing. So fast a quench leaves more disorder than a real glass has, and the composition may really crystallise or unmix. VASP then calculated the cells in r²SCAN+rVV10 at one k-point, without spin. A cell counts as relaxed if no force is over 0.15 eV/Å. A learned potential proposes how the ions follow a strain or a field, and directions in which it slides are pinned. That can leave one cell's modulus a fifth too high. The moduli are Voigt's averages, an upper bound. Neighbours are counted within 1.32 times the cation's usual distance to its three nearest anions, and their means are over the cations. The mean bond length averages each kind of bond's median. The formation energy is from the elements' crystals and molecules, whose runs had their own cutoff and k-meshes, with no correction. The electrons' responses are plain r²SCAN's. The spectrum is of independent electrons on a finer mesh, with the empty bands raised by HSE06's shift. Tauc's line is fitted where α is 30,000 to 200,000 per cm, and no gap is given where it ends well below the cells' lowest transitions. The index is at 633 nm, from ε∞ in a finite field, with that spectrum's dispersion.", "check_against_measurements": {"summary": "Against measurements on dense films and bulk glasses of oxides and oxynitrides, this method's mean error, and its root-mean-square error in a change, were: density 1% low and 5% (45 cases); Young's modulus 18% low and 21% (29 cases); index 1% high and 3% (34 cases); dielectric constant κ 3% low and 37% (76 cases); Tauc gap 13% low and 23% (31 cases, and 1 with no value). Over amorphous materials of all sorts, they were 1% high and 2% for 50 bond lengths, and 1% high and 13% for 53 coordination numbers. No formation energy or thermal conductivity was compared.", "properties": {"density": {"bar": "met", "least_change_taken_as_resolved": "12%"}, "Young's modulus": {"bar": "missed, with an error in a change of 21% (23% among films), against a bar of 11% and 64% for predicting no change", "least_change_taken_as_resolved": "26%"}, "refractive index": {"bar": "missed, with an error in a change of 4.1% among films, against a bar of 3.5% and 19% for predicting no change", "least_change_taken_as_resolved": "7%"}, "dielectric constant κ": {"bar": "missed, with an error in a change of 37% (45% among films), against a bar of 15% and 90% for predicting no change", "least_change_taken_as_resolved": "45%"}, "Tauc gap": {"bar": "missed, with an error in a change of 23%, against a bar of 9% and 39% for predicting no change", "least_change_taken_as_resolved": "26%"}, "mean bond length": {"bar": "missed, with an error in a change of 2.7% among films, against a bar of 2% and 22% for predicting no change", "least_change_taken_as_resolved": "4%"}, "mean coordination number": {"bar": "missed, with an error in a change of 13% (15% among films), against a bar of 10% and 69% for predicting no change", "least_change_taken_as_resolved": "17%"}}}, "atoms_in_the_cell": {"N": 46, "O": 13, "Si": 36, "Zr": 5}, "density_g_per_cm3": 3.481, "youngs_modulus_gpa": 228.834, "mean_coordination": 4.341, "mean_bond_length_angstrom": 1.803, "formation_energy_ev_per_atom": -1.503, "static_dielectric_constant": 10.521, "refractive_index": 2.093, "tauc_gap_ev": 3.28, "bulk_modulus_gpa": 140.379, "shear_modulus_gpa": 93.149, "electronic_dielectric_constant": 4.222, "hse06_gap_between_levels_at_gamma_ev": 3.265, "failures": [], "structure_from_the_learned_potential": {"cubic_cell_side_angstrom": 10.363, "positions_angstrom": {"N": [[10.309, 8.802, 5.817], [5.606, 3.28, 1.946], [5.507, 5.997, 6.758], [4.355, 10.006, 2.257], [6.605, 0.912, 1.219], [3.924, 6.133, 4.188], [0.915, 6.351, 4.451], [6.021, 2.566, 9.297], [9.988, 9.499, 8.5], [4.386, 3.417, 5.463], [5.771, 1.249, 4.046], [7.891, 5.253, 6.27], [10.11, 4.705, 0.436], [1.336, 0.94, 6.783], [1.218, 6.989, 9.889], [0.162, 2.742, 2.313], [7.747, 4.754, 1.237], [9.553, 1.391, 4.853], [6.431, 4.841, 4.03], [0.178, 5.979, 6.736], [7.978, 10.311, 6.596], [8.23, 7.581, 7.302], [9.347, 2.538, 7.292], [4.239, 0.536, 9.937], [6.347, 6.843, 2.171], [8.736, 2.475, 10.183], [2.419, 9.343, 8.691], [6.986, 2.545, 6.181], [8.127, 2.551, 2.691], [4.438, 9.145, 4.846], [1.895, 5.954, 1.95], [3.758, 8.006, 0.573], [6.999, 9.299, 3.194], [6.256, 8.91, 0.54], [9.44, 4.207, 4.454], [2.499, 7.907, 6.019], [4.575, 5.446, 1.425], [2.818, 3.839, 3.168], [0.814, 3.355, 8.557], [1.456, 3.605, 5.746], [2.188, 1.578, 3.916], [5.065, 0.893, 7.097], [5.813, 8.674, 7.408], [8.528, 4.921, 8.725], [1.776, 9.731, 1.001], [2.335, 8.289, 3.282]], "O": [[7.138, 0.316, 9.016], [2.417, 4.455, 10.186], [2.49, 2.34, 0.891], [8.906, 9.878, 1.116], [8.725, 7.18, 10.277], [3.402, 2.618, 8.772], [3.54, 7.069, 8.376], [5.826, 6.698, 9.62], [4.906, 4.613, 8.724], [6.511, 7.574, 4.994], [1.474, 1.11, 9.416], [8.432, 6.625, 3.825], [10.28, 7.797, 2.161]], "Si": [[6.238, 5.011, 2.187], [1.025, 10.319, 8.162], [0.728, 2.597, 6.984], [5.455, 7.368, 0.756], [8.658, 5.598, 0.07], [5.502, 2.044, 5.562], [5.376, 9.956, 3.678], [2.653, 7.773, 9.584], [1.993, 2.869, 9.646], [4.879, 6.182, 8.399], [6.522, 2.071, 2.622], [1.849, 2.566, 2.463], [3.017, 8.975, 1.868], [0.871, 7.357, 5.87], [1.265, 5.535, 0.415], [0.415, 4.941, 5.282], [7.137, 7.589, 3.478], [9.476, 2.647, 3.686], [9.483, 3.36, 8.868], [9.048, 3.417, 1.342], [9.139, 9.05, 7.071], [8.43, 1.588, 6.191], [8.033, 5.2, 4.579], [2.579, 0.059, 10.087], [3.392, 7.792, 4.551], [8.955, 6.012, 7.333], [5.21, 10.206, 0.784], [6.651, 7.396, 6.576], [2.779, 3.068, 4.698], [4.717, 1.633, 8.671], [5.052, 5.12, 5.071], [6.573, 10.193, 7.557], [7.412, 9.667, 1.562], [3.34, 5.382, 2.655], [1.094, 7.071, 2.932], [7.258, 1.612, 10.025]], "Zr": [[3.877, 9.171, 6.919], [6.735, 4.116, 7.592], [10.149, 8.547, 0.265], [4.516, 3.694, 0.303], [0.855, 0.161, 4.857]]}}, "structure_relaxed_by_dft": {"cubic_cell_side_angstrom": 10.343, "positions_angstrom": {"N": [[0.007, 8.818, 5.86], [5.595, 3.272, 1.951], [5.437, 5.923, 6.724], [4.349, 9.982, 2.26], [6.602, 0.904, 1.213], [3.907, 6.098, 4.159], [0.89, 6.35, 4.444], [6.031, 2.556, 9.277], [9.989, 9.547, 8.523], [4.354, 3.379, 5.453], [5.778, 1.239, 4.05], [7.791, 5.471, 6.274], [10.094, 4.68, 0.394], [1.329, 0.959, 6.746], [1.203, 6.986, 9.852], [0.151, 2.775, 2.34], [7.744, 4.745, 1.243], [9.498, 1.404, 4.844], [6.401, 4.828, 4.037], [0.19, 5.968, 6.738], [7.977, 10.31, 6.592], [8.268, 7.622, 7.359], [9.324, 2.564, 7.272], [4.239, 0.558, 9.936], [6.329, 6.82, 2.158], [8.732, 2.446, 10.155], [2.434, 9.339, 8.67], [6.947, 2.583, 6.193], [8.106, 2.556, 2.683], [4.425, 9.118, 4.84], [1.88, 5.936, 1.935], [3.753, 7.999, 0.562], [6.99, 9.278, 3.187], [6.253, 8.88, 0.543], [9.369, 4.209, 4.534], [2.533, 7.829, 6.017], [4.569, 5.43, 1.399], [2.821, 3.81, 3.145], [0.823, 3.362, 8.521], [1.438, 3.6, 5.709], [2.171, 1.562, 3.902], [5.076, 0.854, 7.078], [5.832, 8.573, 7.35], [8.505, 4.918, 8.7], [1.772, 9.717, 0.994], [2.328, 8.262, 3.27]], "O": [[7.098, 0.275, 9.001], [2.426, 4.455, 10.161], [2.472, 2.338, 0.877], [8.907, 9.885, 1.145], [8.713, 7.173, 10.26], [3.415, 2.607, 8.733], [3.519, 7.044, 8.355], [5.812, 6.687, 9.568], [4.886, 4.591, 8.729], [6.502, 7.557, 4.979], [1.49, 1.134, 9.387], [8.417, 6.613, 3.789], [10.265, 7.787, 2.14]], "Si": [[6.224, 4.994, 2.189], [1.05, 10.328, 8.129], [0.719, 2.606, 6.953], [5.445, 7.338, 0.737], [8.635, 5.587, 0.073], [5.476, 2.023, 5.564], [5.371, 9.924, 3.68], [2.647, 7.764, 9.56], [2.003, 2.877, 9.597], [4.851, 6.154, 8.36], [6.505, 2.061, 2.623], [1.837, 2.551, 2.457], [3.01, 8.96, 1.868], [0.898, 7.343, 5.877], [1.262, 5.531, 0.395], [0.405, 4.943, 5.284], [7.113, 7.574, 3.461], [9.43, 2.683, 3.704], [9.484, 3.371, 8.866], [9.033, 3.39, 1.333], [9.15, 9.074, 7.101], [8.393, 1.611, 6.196], [7.987, 5.229, 4.59], [2.583, 0.079, 10.075], [3.39, 7.755, 4.536], [8.969, 6.05, 7.361], [5.204, 10.174, 0.787], [6.745, 7.237, 6.537], [2.766, 3.047, 4.681], [4.729, 1.614, 8.642], [5.012, 5.087, 5.069], [6.567, 10.103, 7.53], [7.406, 9.647, 1.561], [3.329, 5.357, 2.631], [1.089, 7.054, 2.924], [7.259, 1.581, 9.995]], "Zr": [[3.905, 9.1, 6.911], [6.703, 4.115, 7.602], [10.124, 8.556, 0.253], [4.491, 3.651, 0.316], [0.798, 0.188, 4.82]]}}, "run_times": ["melt and quench on the learned potential PET-MAD-S 1.6 (with VASP's single points, to correct its pressure), 6 runs (100 atoms): 6,387 to 6,764 s each on 4 vCPUs (Intel Xeon).", "r²SCAN+rVV10 relaxation in VASP, 6 runs (100 atoms): 273 to 1,054 s each on 16 vCPUs (AMD EPYC, Intel Xeon).", "r²SCAN response to a field in VASP, 4 runs (100 atoms): 711 to 1,446 s each on 16 vCPUs (AMD EPYC, Intel Xeon).", "r²SCAN+rVV10 force constants in VASP, 4 runs (100 atoms): 343 to 691 s each on 16 vCPUs (AMD EPYC).", "r²SCAN+rVV10 elastic constants in VASP, 6 runs (100 atoms): 478 to 854 s each on 16 vCPUs (AMD EPYC, Intel Xeon).", "HSE06 levels in VASP, 4 runs (100 atoms): 100 to 153 s each on 16 vCPUs (AMD EPYC, Intel Xeon).", "r²SCAN optical spectrum in VASP, 4 runs (100 atoms): 325 to 552 s each on 16 vCPUs (AMD EPYC, Intel Xeon)."]}